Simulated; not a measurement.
{"material": "amorphous SiO₂/largely crystalline HfO₂ with an oxide layer of 75% Ce and 25% Al", "family": "dipole layers between amorphous silica and largely crystalline hafnia", "design": {"dopant": "Al", "codopant": "Ce", "share": 75}, "added_cations_1e14_per_cm2": {"Al": 1.81, "Ce": 5.44}, "method": "Learned potentials made this structure. NEP89 quenched the two films, and PET-MAD relaxed them, and then, with every mass set to 25 u, melted the middle of the stack at 5000 K, held it at 3200 K for 4.5 ps, cooled it to 1400 K in 9 ps and then to 100 K, and relaxed it. r²SCAN at 500 eV (PAW, Γ point, dipole correction) then relaxed it for up to 12 steps, towards 0.12 eV/Å. Atoms tagged 0 stayed where the potentials put them, and those tagged 2 moved as one body. The undoped stacks' and crystalline oxides' values were calculated beforehand in the DFT code, with the same PAW files. A threshold shift is the vacuum step of a blank, which is the same stack with a layer of HfO₂, less this stack's.", "check_against_measurements": "This method missed its check: for six elements, differences between mean shifts were 0.32 V off, where 0.25 was allowed and predicting no change gives 0.44. That supports a large change's direction, and not its size. The other quantities are unchecked. Measured with Al alone, in other stacks: +40 mV for each 10¹⁴/cm² (Suarez-Segovia et al., IEEE Electron Device Letters), and +0.12 V for 0.56 nm of its oxide (Zheng et al., IEEE Transactions on Electron Devices, 2022). No measured shift was compared for Ce.", "limits": "There is no silicon channel, gate metal or fixed charge, and the layer was put at the interface by hand. The potentials have no explicit long-range electrostatics. PET-MAD's energies favour large dipoles more than r²SCAN's do, so it probably exaggerates differences between layers. The slab's free faces can set its gap. The melt's height is fixed by an assumed volume for each oxide, which the added thickness mostly repeats.", "note": "This is one small glass. Its step scatters from glass to glass by 0.6 to 1.2 V, depending on the layer, so only the mean of many is a prediction. A state's shares are as the DFT code divides it among the atoms, and another division would give other shares.", "zero_of_the_shifts": "The blank only adds HfO₂ to HfO₂, which should shift nothing, yet its vacuum step lies 0.26 ± 0.05 V from that of the stack with no layer, for an unknown cause. So the zero of these shifts is unsure by about that much, and those from the blank were mostly more negative than the measured ones.", "threshold_shift_of_all_cells_V": {"mean": -0.369, "standard_error": 0.062, "cells": 121, "mean_from_the_stack_with_no_layer": -0.102}, "r2SCAN": {"vacuum_step_hafnia_less_silica_eV": -1.368, "slab_gap_eV": 1.032, "highest_filled_state_shares": {"Si": 0.0, "O": 0.95, "Hf": 0.05, "Ce": 0.0, "Al": 0.0}, "lowest_empty_state_shares": {"Si": 0.0, "O": 0.04, "Hf": 0.0, "Ce": 0.96, "Al": 0.0}, "threshold_shift_V": 0.407, "largest_force_left_eV_per_angstrom": 0.059, "dopants": {"Al": {"effective_coordination_number": 4.35, "oxygen_bond_angstrom": 1.821, "share_of_its_oxygens_on_Si": 0.33, "share_of_its_oxygens_on_Hf": 0.56}, "Ce": {"effective_coordination_number": 3.91, "oxygen_bond_angstrom": 2.16, "share_of_its_oxygens_on_Si": 0.35, "share_of_its_oxygens_on_Hf": 0.52}}, "Si_O_Si_bridges": 43, "oxygens_on_one_Si": 10, "O_O_bonds": 0}, "structure_from_the_learned_potentials": {"cell_angstrom": [10.5, 10.5, 29.0], "elements": "Si O Si O O Si Si O Si O O O O Si O Si O O O O Si O Si O O Si Si Si O O O O Si O O Si O O O Si O O O Si O Si O O O O O O O Si Si O O O O O O O Si Si Si O Si O O Si O O Hf Hf Hf Hf Hf O O O Hf Hf O Hf Hf O O O O O O Hf O O O O O O Hf Hf O Hf O O O O O O Hf O O O Hf O Hf O Hf Hf O O O O O Hf O Hf O O O O O Hf Hf O Hf Hf O O O O O O O O Ce O O Ce O Al O O Ce O O O Ce O O O O Ce O Ce O O Al", "tags": "11110010100100000000010111100001010100101010001010110011000111111111001122212222211122112112121211111212111212122212112122121212122112212111212211111111111111111111111", "positions_angstrom": [[7.057, 4.765, 8.941], [2.81, 1.25, 11.82], [0.527, 1.588, 15.025], [10.48, 0.431, 10.012], [0.617, 8.298, 5.596], [5.634, 7.336, 8.276], [4.119, 4.633, 10.002], [6.863, 6.361, 8.726], [1.868, 6.861, 11.827], [8.092, 10.269, 7.672], [0.619, 5.64, 5.731], [4.968, 7.875, 9.627], [3.835, 1.949, 5.105], [0.667, 4.243, 6.562], [4.625, 6.351, 7.45], [8.202, 0.136, 6.078], [4.425, 3.103, 7.347], [7.179, 9.641, 5.266], [0.771, 4.534, 8.16], [8.822, 2.155, 8.306], [4.677, 1.736, 8.185], [5.576, 4.181, 9.429], [8.435, 2.931, 6.939], [4.532, 10.017, 11.002], [4.5, 5.574, 11.27], [2.784, 2.847, 12.032], [3.269, 0.416, 10.499], [1.352, 7.004, 6.192], [7.817, 1.752, 5.955], [5.42, 7.312, 5.104], [9.778, 3.491, 6.239], [10.333, 8.314, 9.857], [3.579, 0.453, 5.748], [1.405, 0.376, 14.348], [2.006, 3.444, 6.129], [4.53, 8.382, 11.093], [9.753, 10.49, 5.597], [1.272, 7.04, 7.825], [7.254, 9.011, 14.122], [5.799, 8.831, 5.67], [5.549, 8.218, 12.311], [2.869, 7.014, 5.643], [3.06, 3.576, 10.616], [7.788, 0.97, 8.72], [6.238, 1.427, 8.509], [0.658, 9.84, 6.093], [8.253, 4.778, 10.023], [2.009, 0.063, 5.539], [1.31, 3.182, 12.577], [0.725, 9.852, 7.702], [7.919, 0.562, 10.289], [0.564, 7.499, 12.51], [3.978, 0.544, 7.326], [3.627, 3.347, 5.951], [4.114, 5.197, 12.815], [2.215, 9.903, 9.823], [5.976, 8.555, 7.263], [4.214, 4.76, 5.352], [7.401, 4.099, 7.462], [5.35, 5.814, 13.628], [2.575, 5.862, 12.959], [3.873, 1.559, 9.546], [10.176, 3.167, 12.614], [1.584, 5.784, 8.864], [9.366, 0.727, 11.113], [3.139, 5.39, 8.962], [0.645, 9.599, 9.332], [4.325, 2.518, 17.871], [4.566, 9.791, 5.188], [4.319, 6.324, 5.848], [9.511, 2.317, 11.44], [1.218, 6.051, 10.47], [6.72, 4.396, 22.364], [9.307, 2.642, 23.463], [4.057, 9.645, 23.455], [5.359, 2.63, 19.639], [9.31, 9.642, 23.46], [8.161, 0.896, 23.888], [5.311, 6.143, 21.88], [2.589, 6.144, 22.075], [1.473, 4.396, 22.367], [9.041, 6.272, 20.016], [10.125, 6.896, 15.056], [8.425, 2.426, 19.691], [9.306, 6.141, 23.462], [5.351, 4.398, 23.839], [6.71, 4.134, 20.313], [0.144, 6.217, 18.864], [0.101, 7.897, 23.829], [6.92, 9.461, 17.696], [0.105, 8.907, 17.865], [1.474, 7.896, 22.359], [7.426, 6.258, 18.978], [8.159, 4.396, 23.891], [9.134, 10.352, 12.439], [0.1, 4.391, 23.836], [7.917, 6.903, 12.538], [1.867, 0.587, 16.887], [6.159, 9.439, 15.868], [3.443, 4.493, 17.707], [2.24, 8.062, 20.261], [6.722, 7.89, 22.36], [5.663, 8.123, 20.008], [2.586, 2.647, 22.079], [6.763, 0.99, 20.306], [1.617, 5.397, 16.972], [5.559, 5.03, 17.672], [0.062, 2.638, 21.881], [7.452, 9.558, 19.558], [7.841, 6.141, 22.069], [8.616, 8.176, 20.296], [5.308, 2.653, 21.879], [6.724, 0.895, 22.361], [2.586, 9.646, 22.067], [3.89, 9.252, 20.155], [5.35, 0.897, 23.828], [2.846, 1.268, 18.479], [5.708, 5.344, 15.728], [8.16, 7.888, 23.888], [3.02, 7.886, 11.403], [7.836, 2.647, 22.074], [2.91, 7.899, 23.886], [6.928, 0.766, 15.341], [4.057, 2.647, 23.465], [7.061, 2.525, 18.275], [1.471, 0.895, 22.361], [9.443, 4.192, 19.829], [2.91, 0.894, 23.886], [8.972, 0.383, 19.4], [0.059, 9.646, 21.875], [5.351, 7.896, 23.832], [0.016, 0.349, 18.074], [0.186, 4.244, 18.118], [2.91, 4.398, 23.896], [4.059, 6.146, 23.465], [5.528, 5.941, 19.487], [5.309, 9.641, 21.872], [1.739, 8.537, 15.567], [1.902, 3.248, 18.478], [9.704, 2.375, 18.081], [0.066, 6.14, 21.882], [9.826, 4.727, 12.741], [0.1, 0.89, 23.835], [7.833, 9.642, 22.078], [6.728, 0.147, 12.732], [7.002, 3.931, 15.28], [9.879, 2.373, 14.041], [8.018, 2.423, 16.153], [3.853, 4.753, 15.727], [6.499, 7.38, 13.562], [3.374, 9.55, 18.31], [3.849, 3.598, 13.022], [1.795, 7.646, 18.058], [3.657, 6.483, 18.45], [1.263, 0.772, 19.613], [1.385, 2.889, 15.478], [9.227, 6.443, 11.137], [4.208, 4.304, 19.765], [9.728, 4.344, 16.34], [6.13, 1.824, 12.515], [9.937, 0.806, 16.009], [0.752, 4.936, 14.955], [6.161, 7.317, 15.422], [10.414, 8.718, 14.414], [4.1, 0.878, 20.041], [4.306, 9.943, 15.439], [2.574, 10.1, 15.558]]}, "structure_after_r2SCAN": {"cell_angstrom": [10.5, 10.5, 29.0], "elements": "Si O Si O O Si Si O Si O O O O Si O Si O O O O Si O Si O O Si Si Si O O O O Si O O Si O O O Si O O O Si O Si O O O O O O O Si Si O O O O O O O Si Si Si O Si O O Si O O Hf Hf Hf Hf Hf O O O Hf Hf O Hf Hf O O O O O O Hf O O O O O O Hf Hf O Hf O O O O O O Hf O O O Hf O Hf O Hf Hf O O O O O Hf O Hf O O O O O Hf Hf O Hf Hf O O O O O O O O Ce O O Ce O Al O O Ce O O O Ce O O O O Ce O Ce O O Al", "tags": "11110010100100000000010111100001010100101010001010110011000111111111001122212222211122112112121211111212111212122212112122121212122112212111212211111111111111111111111", "positions_angstrom": [[7.023, 4.755, 8.933], [2.745, 1.273, 11.798], [0.22, 1.684, 14.994], [10.473, 0.438, 10.024], [0.617, 8.298, 5.596], [5.634, 7.336, 8.276], [4.076, 4.629, 9.981], [6.863, 6.361, 8.726], [1.773, 6.899, 11.783], [8.092, 10.269, 7.672], [0.619, 5.64, 5.731], [4.976, 7.895, 9.629], [3.835, 1.949, 5.105], [0.667, 4.243, 6.562], [4.625, 6.351, 7.45], [8.202, 0.136, 6.078], [4.425, 3.103, 7.347], [7.179, 9.641, 5.266], [0.771, 4.534, 8.16], [8.822, 2.155, 8.306], [4.677, 1.736, 8.185], [5.541, 4.187, 9.415], [8.435, 2.931, 6.939], [4.48, 10.04, 10.997], [4.438, 5.572, 11.24], [2.679, 2.875, 11.992], [3.233, 0.447, 10.483], [1.352, 7.004, 6.192], [7.817, 1.752, 5.955], [5.42, 7.312, 5.104], [9.778, 3.491, 6.239], [10.306, 8.34, 9.836], [3.579, 0.453, 5.748], [1.074, 0.479, 14.275], [2.006, 3.444, 6.129], [4.461, 8.402, 11.073], [9.753, 10.49, 5.597], [1.272, 7.04, 7.825], [7.176, 9.04, 14.141], [5.799, 8.831, 5.67], [5.438, 8.241, 12.317], [2.869, 7.014, 5.643], [2.984, 3.586, 10.571], [7.788, 0.97, 8.72], [6.238, 1.427, 8.509], [0.658, 9.84, 6.093], [8.212, 4.772, 10.022], [2.009, 0.063, 5.539], [1.186, 3.2, 12.491], [0.725, 9.852, 7.702], [7.908, 0.486, 10.261], [0.462, 7.519, 12.477], [3.978, 0.544, 7.326], [3.627, 3.347, 5.951], [3.998, 5.218, 12.771], [2.199, 9.924, 9.798], [5.976, 8.555, 7.263], [4.214, 4.76, 5.352], [7.401, 4.099, 7.462], [5.224, 5.856, 13.578], [2.47, 5.89, 12.891], [3.866, 1.582, 9.543], [10.056, 3.208, 12.496], [1.563, 5.789, 8.858], [9.326, 0.714, 11.095], [3.116, 5.413, 8.946], [0.634, 9.62, 9.32], [3.82, 2.638, 17.735], [4.566, 9.791, 5.188], [4.319, 6.324, 5.848], [9.41, 2.318, 11.348], [1.149, 6.068, 10.442], [6.185, 4.504, 22.224], [8.772, 2.751, 23.323], [3.522, 9.753, 23.316], [4.863, 2.742, 19.496], [8.774, 9.75, 23.32], [7.625, 1.004, 23.748], [4.776, 6.252, 21.74], [2.054, 6.253, 21.935], [0.938, 4.504, 22.227], [8.535, 6.386, 19.89], [9.778, 6.952, 14.922], [7.914, 2.56, 19.587], [8.771, 6.25, 23.322], [4.816, 4.507, 23.699], [6.228, 4.211, 20.179], [-0.392, 6.349, 18.691], [-0.435, 8.006, 23.689], [6.524, 9.65, 17.565], [-0.413, 9.038, 17.693], [0.938, 8.004, 22.219], [6.909, 6.375, 18.88], [7.624, 4.504, 23.751], [9.116, 10.35, 12.436], [-0.435, 4.499, 23.697], [7.847, 7.0, 12.524], [1.403, 0.692, 16.767], [5.826, 9.539, 15.743], [2.973, 4.609, 17.58], [1.742, 8.168, 20.111], [6.187, 7.999, 22.221], [5.163, 8.257, 19.865], [2.051, 2.756, 21.939], [6.249, 1.103, 20.17], [1.154, 5.51, 16.88], [5.092, 5.106, 17.601], [-0.473, 2.746, 21.741], [6.976, 9.682, 19.458], [7.306, 6.25, 21.929], [8.13, 8.289, 20.177], [4.772, 2.762, 21.74], [6.188, 1.004, 22.221], [2.051, 9.754, 21.928], [3.373, 9.374, 20.015], [4.814, 1.005, 23.688], [2.34, 1.402, 18.366], [5.3, 5.497, 15.687], [7.625, 7.997, 23.748], [2.939, 7.904, 11.336], [7.301, 2.755, 21.934], [2.375, 8.007, 23.746], [6.566, 0.848, 15.103], [3.522, 2.755, 23.325], [6.588, 2.624, 18.131], [0.936, 1.003, 22.221], [8.955, 4.313, 19.701], [2.375, 1.002, 23.747], [8.488, 0.513, 19.309], [-0.476, 9.755, 21.735], [4.816, 8.004, 23.692], [-0.489, 0.461, 17.981], [-0.296, 4.359, 17.996], [2.374, 4.507, 23.756], [3.523, 6.254, 23.325], [5.007, 6.078, 19.377], [4.774, 9.749, 21.732], [1.338, 8.633, 15.488], [1.41, 3.382, 18.405], [9.214, 2.492, 17.973], [-0.469, 6.249, 21.742], [9.726, 4.782, 12.585], [-0.435, 0.999, 23.695], [7.298, 9.751, 21.939], [6.621, 0.254, 12.7], [6.572, 4.048, 15.271], [9.666, 2.502, 13.932], [7.61, 2.528, 16.058], [3.425, 4.974, 15.606], [6.4, 7.434, 13.55], [2.876, 9.663, 18.17], [3.732, 3.62, 12.995], [1.283, 7.758, 17.908], [3.19, 6.603, 18.315], [0.769, 0.873, 19.5], [1.059, 2.995, 15.472], [9.134, 6.502, 11.068], [3.709, 4.415, 19.64], [9.309, 4.401, 16.178], [6.277, 1.971, 12.306], [9.526, 0.948, 15.894], [0.396, 5.033, 14.85], [5.831, 7.445, 15.368], [10.033, 8.809, 14.262], [3.592, 1.0, 19.908], [3.942, 10.0, 15.367], [2.209, 10.175, 15.494]]}, "run_times": ["melt and quench of 2 cells with the learned potential PET-MAD, 64 runs (167 atoms): 2,063 to 5,557 s each on 4 vCPUs (AMD EPYC, Intel Xeon).", "r²SCAN relaxation, 128 runs (167 atoms): 404 to 10,695 s each on 16 vCPUs (AMD EPYC, Intel Xeon).", "HSE06 single point, 3 runs (167 atoms): 471 to 1,102 s each on 16 vCPUs (AMD EPYC, Intel Xeon)."]}